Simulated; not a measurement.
{"formula": "La8Sn3Bi3", "space_group": "C2", "property": "electric field gradients and quadrupole couplings", "method": {"name": "r²SCAN+rVV10", "program": "dft", "known_error": "In our tests on 74 crystals, none a known magnet or with a U, 83 quadrupole couplings lay typically 10% from the measured ones, but small ones can be far off, and in four salts with nearly degenerate d orbitals Fe's Mössbauer splittings were mostly 1.6 to 3 times too large."}, "notes": ["The gradients are for atoms at rest. Vzz is the tensor's principal value of largest size. A coupling is the size of eQVzz/h, for the isotope's tabulated quadrupole moment Q (Stone, IAEA, INDC(NDS)-0833, 2021, and for Bi arXiv:2503.19488). A site's number counts its element's sites in the structure's order. The gradients are calculated with harder PAW data than usual, which can change the gradients at elements other than Bi by about a tenth.", "Spin–orbit coupling is left out, which can move the gradients at and beside Sn and Bi. In our tests it moved some heavy elements' by next to nothing, and Bi's in Bi₂Se₃ by over half.", "The gradients are those of the magnetic state, whose order, uneven filling of the orbitals or slight distortion can give a site a gradient or an asymmetry that the structure's symmetry forbids. Where it makes a site's atoms differ, the largest is given. An NQR line leaves out the hyperfine field of that order, which would split it."], "caution": "The crystal's structure or ground state is in some doubt; see the notes after the results.", "values": {"sites": {"La1": {"Vzz_1e21_V_per_m2": -4.45, "asymmetry": 0.58, "isotope": "139La", "quadrupole_coupling_size_MHz": 22.2, "highest_NQR_line_MHz": 4.58}, "La2": {"Vzz_1e21_V_per_m2": -6.34, "asymmetry": 0.36, "isotope": "139La", "quadrupole_coupling_size_MHz": 31.6, "highest_NQR_line_MHz": 6.67}, "La3": {"Vzz_1e21_V_per_m2": -5.53, "asymmetry": 0.55, "isotope": "139La", "quadrupole_coupling_size_MHz": 27.5, "highest_NQR_line_MHz": 5.71}, "La4": {"Vzz_1e21_V_per_m2": -5.36, "asymmetry": 0.34, "isotope": "139La", "quadrupole_coupling_size_MHz": 26.7, "highest_NQR_line_MHz": 5.65}, "Sn1": {"Vzz_1e21_V_per_m2": 5.04, "asymmetry": 0.69}, "Sn2": {"Vzz_1e21_V_per_m2": 4.82, "asymmetry": 0.3}, "Bi1": {"Vzz_1e21_V_per_m2": 15.2, "asymmetry": 0.46, "Vzz_axis": "along b", "isotope": "209Bi", "quadrupole_coupling_size_MHz": 155, "highest_NQR_line_MHz": 25.4}, "Bi2": {"Vzz_1e21_V_per_m2": 17.3, "asymmetry": 0.25, "Vzz_axis": "along c", "isotope": "209Bi", "quadrupole_coupling_size_MHz": 177, "highest_NQR_line_MHz": 29.3}}}, "structure": {"cell": {"a": 13.877, "b": 9.807, "c": 9.807, "beta": 134.87}, "sites": [["La", "4c", 0.0733, 0, 0.7581], ["La", "4c", 0.0732, 0.6401, 0.8942], ["La", "4c", 0.1738, 0.247, 0.2414], ["La", "4c", 0.1796, 0.3884, 0.6124], ["Sn", "2a", 0, 0.9412, 0], ["Sn", "4c", 0.124, 0.32, 0.8741], ["Bi", "2b", 0, 0.6961, 0.5], ["Bi", "4c", 0.2495, 0.0675, 0.623]], "relaxed_in": "r²SCAN+rVV10", "starting_structure": "a guess, made by putting other elements into another crystal's structure, and relaxing or resizing it with learned potentials"}, "ground_state": {"method": "r²SCAN+rVV10", "program": "dft", "energy_above_hull_meV_per_atom": 5, "magnetic_order": "ferromagnetic", "kind_of_order_is_decided_in_this_method": false}, "notes_on_the_results": {"notes": ["By Löwdin's projections, Bi1's p orbital along the axis of Vzz holds 1.25 electrons, and the two across it 1.26 each on average; Bi2's p orbital along the axis of Vzz holds 1.24 electrons, and the two across it 1.26 each on average. These counts move charge from anions to cations, so they compare only between sites with like neighbours, and to about 0.03 electron. In our tests an imbalance of under 0.2 electron followed the gradient poorly.", "At La1, La2, La3, La4, Sn1 and Sn2, a coarser mesh of k-points may change the gradient by up to a quarter, or by 0.04 × 10²¹ V/m² where it is small.", "The remaining notes are on the crystal's structure and ground state.", "The magnetic order is undecided, since the lowest states are too close to rank with confidence. DFT often gives a metal weak moments that the real one lacks, so this one's may not be real."]}, "run_times": {"this_property": ["r²SCAN+rVV10 single point with electric field gradients, 2 runs (14 atoms, spin-polarised, 800 eV cutoff): 5.8 min (192 k-points) and 19 min (448 k-points) on 16 vCPUs (AMD EPYC).", "r²SCAN+rVV10 single point (14 atoms, 192 k-points, spin-polarised): 2.9 min on 16 vCPUs (AMD EPYC).", "Together these used 7.3 vCPU-hours."]}}